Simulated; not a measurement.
{"formula": "NdFeO3", "space_group": "Pnma", "property": "relaxed structure and formation energy", "method": {"name": "r²SCAN+U (U = 2.5 eV on Fe)", "program": "our DFT code", "known_error": "On oxides and halides with a U in our tests, it missed measured formation enthalpies by 0.03 eV per atom and volumes by 1% on average. Its competing phases and elements may have used one too. Put on one zero, their energies agreed within 0.13 meV per atom in nine of ten, but about one magnetic run in fifty ended in another state."}, "notes": ["A learned potential took the relaxation's first steps, and DFT finished it. No distortion of lower symmetry was looked for, except any that an order of spins or orbitals brings, so the crystal may be unstable against one.", "The hull is built from a list of measured and predicted phases of these elements, in the same method. Most of those were relaxed by a learned potential and then loosely by DFT, which in a few left the potential's cell as it was.", "The energies of the metals with a U, and of O₂, F₂ and Cl₂, each have a shift that is fitted to measured formation enthalpies.", "A label such as O1 counts that element's sites, in the structure's order.", "The formation energy is relative to double hcp Nd, Fe's fitted energy and O₂'s fitted energy.", "Nd is calculated as trivalent, with its 4f electrons held in the core, so their moment and levels are left out. Its PAW file is pslibrary's, regenerated with an added f projector that was set by agreement with VASP.", "Holding 4f in the core leaves false steps in formation energy from one lanthanide to the next. In our tests against measurement, and relative to La₂O₃, the sesquioxides in plain r²SCAN are bound too weakly by 0.4 eV for each Pr, 0.25 for Nd and 0.1 for Sm, and too strongly by up to 0.1 for Tb to Er and 0.2 for Tm. Gd's and Lu's, with 4f in the valence, are 0.15 and 0.2 too weak on that scale. The steps are smaller in alloys. The energy above the hull mostly cancels these steps. A frozen 4f shell overstates the lanthanides' contraction. In our r²SCAN tests against measured cells, insulators' volumes were typically 2% too large with Pr or Nd and 1 to 2% too small with Dy to Tm, against 0.5% too large with Y, La or Lu.", "In our tests on oxides, the gap in r²SCAN with a U missed measured ones by 0.5 eV on average, and was about as often too wide as too narrow.", "r²SCAN+U can choose the wrong magnetic order, or give one to a crystal that really has none."], "values": {"formation_energy_eV_per_atom": -2.805, "energy_above_hull_meV_per_atom": 0, "band_gap_eV": 2.69, "gap_is_direct": true, "least_direct_gap_eV": 2.69, "density_g_per_cm3": 6.9, "volume_Å3_per_atom": 11.94, "magnetic_order_without_4f_moments": "antiferromagnetic", "kind_of_order_is_decided_in_this_method": true, "net_moment_without_4f_moments_μB_per_formula_unit": 0.0, "dimensions_of_bonding": 3, "is_polar": false, "nearest_neighbours_Å": {"Fe–O": 2.01, "Nd–O": 2.36}, "neighbours": {"Nd": "8 O at 2.36 to 2.74 Å [1 more O at 3.17 Å]", "Fe": "6 O (4 at 2.01 and 2 at 2.03 Å) [FeO₆ octahedron]", "O1": "2 Fe at 2.01 Å (151° apart) and 2 Nd at 2.36 and 2.44 Å", "O2": "2 Fe at 2.01 and 2.03 Å (151° apart) and 3 Nd (1 at 2.40, 1 at 2.59 and 1 at 2.74 Å)"}, "shortest_distances_of_other_pairs_Å": {"Nd–Fe": 3.18, "Nd–Nd": 3.82, "Fe–Fe": 3.89}, "lowest_mixture_of_other_formulas": [{"formula": "Nd3Fe5O12", "space_group": "Ia-3d", "share_of_atoms": 0.667, "formation_energy_eV_per_atom": -2.528, "structure_is_from": "the Materials Project"}, {"formula": "Nd3FeO6", "space_group": "Cmc2_1", "share_of_atoms": 0.333, "formation_energy_eV_per_atom": -3.247, "structure_is_from": "the Materials Project"}], "energy_above_that_mixture_meV_per_atom": -37}, "measured": ["Measured at 293 K: a = 5.589 Å, b = 7.762 Å and c = 5.449 Å (Streltsov and Ishizawa, Acta Crystallographica B, 1999; COD 2003124). The relaxed volume is 1.0% larger. In the measured cell, the relaxed fractional coordinates put every atom within 0.03 Å of its measured place.", "The measured enthalpy of formation is −2.824 eV per atom, at 298 K, from a galvanic cell and calorimetry, taken here to be of the form with space group Pnma (Parida et al., Journal of Solid State Chemistry, 2002).", "The measured magnetic order of its Fe atoms is antiferromagnetic, in a G-type pattern (quoted by Mihalik et al., Physical Review B, 2017).", "The measured Néel temperature of its Fe atoms is about 687 K, from the heat capacity (Parida et al., Journal of Solid State Chemistry, 2002).", "The measured direction of the moments of its Fe atoms is along the 7.76 Å axis, below the spin reorientation (quoted by Das et al., arXiv:2110.02532, 2021).", "The measured standard entropy is 24.78 J/(K·mol of atoms), at 298 K, from a galvanic cell and calorimetry (Parida et al., Journal of Solid State Chemistry, 2002).", "A measured enthalpy of formation is usually for about 298 K, and from the elements in their standard states. It includes zero-point motion and the heat that the compound and its elements take up from 0 K, which a calculated formation energy leaves out.", "A real order can be non-collinear, or repeat over a longer distance than any of the few arrangements that are calculated.", "Measured: density 7.01 g/cm³ (orthorhombic).", "Measured: density 6.96 g/cm³ (single crystal, X-ray density, X-ray diffraction).", "Measured: formation enthalpy -1360 kJ/mol, or -2.819 eV/atom (compiled experimental thermochemistry).", "Measured: formation enthalpy -2.824 eV/atom (298.15 K).", "Measured: formation enthalpy -2.819 eV/atom (compiled experimental thermochemistry).", "Measured: optical gap 2.06 eV (orthorhombic).", "Measured: volume 11.82 Å³/atom (293 K, diffraction)."], "structure": {"cell": {"a": 5.62, "b": 7.786, "c": 5.458}, "sites": [["Nd", "4c", 0.0526, 0.25, 0.4872], ["Fe", "4a", 0, 0, 0], ["O", "4c", 0.4758, 0.25, 0.5879], ["O", "8d", 0.2065, 0.5468, 0.7064]], "relaxed_in": "r²SCAN+U (U = 2.5 eV on Fe)", "before_relaxation": {"source": "a measured one from the Crystallography Open Database", "space_group": "Pnma", "cell": {"a": 5.589, "b": 7.762, "c": 5.449}, "sites": [["Nd", "4c", 0.0491, 0.25, 0.4891], ["Fe", "4a", 0, 0, 0], ["O", "4c", 0.476, 0.25, 0.5866], ["O", "8d", 0.2051, 0.5459, 0.7045]]}}, "notes_on_the_results": {"notes": ["Through its 8 O, Nd shares faces with 2 Fe, edges with 4 Nd and 4 Fe, and corners with 6 Nd and 2 Fe. Through its 6 O, Fe shares faces with 2 Nd, edges with 4 Nd, and corners with 2 Nd and 6 Fe (Fe–O–Fe 151°).", "Another structure of this formula, one built by analogy with a form of LaFeO₃, in space group R-3c, lies 21 meV per atom above the crystal.", "The relaxed crystal is itself among the listed phases, one from the Materials Project, and the Materials Project or the COD lists a sample in its space group.", "Occupations of the d shells' natural orbitals, out of 1 for each spin, with U = 2.5 eV on Fe: Fe, majority 1.00 × 3, 0.99 × 2 and minority 0.28, 0.27, 0.10, 0.09 × 2.", "The band gap is direct, at the zone-boundary point k = (0, 0.5, 0.5). Here k is in the reciprocal axes of the conventional cell."]}, "run_times": {"relaxation_and_ground_state": ["The learned potential PET-OMat, first guess at the structure, which DFT may not use (20 atoms): 13 s on 4 vCPUs (AMD EPYC).", "Our DFT code, r²SCAN+U single point, 16 runs: from 11 s (20 atoms, 36 k-points, spin-polarised) to 1.7 min (20 atoms, 180 k-points, spin-polarised) on 4 vCPUs, summing to 7.1 min.", "Our DFT code, r²SCAN+U single point, 11 runs (spin-polarised, light settings): from 9 s (20 atoms, 36 k-points) to 23 s (40 atoms, 24 k-points) on 16 vCPUs (AMD EPYC), summing to 3.4 min.", "Our DFT code, r²SCAN+U relaxation, 2 runs (20 atoms, 36 k-points, spin-polarised): 21 s (5 steps) and 23 s (6 steps) on 4 vCPUs (AMD EPYC 9R45).", "Our DFT code, r²SCAN+U single point with band energies, 2 runs (20 atoms, 180 k-points, spin-polarised): 61 s (bands at 22 k-points) and 63 s (bands at 92 k-points) on 4 vCPUs.", "Together these used 96 vCPU-minutes."]}}